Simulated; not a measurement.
{"property": "capture of carriers at a defect's level", "host": "zinc-blende GaAs", "formula": "GaAs", "space_group": "F-43m", "defect": "Ga on a site of As next to S on a site of As", "symbol": "Ga_As–S_As", "level": "(0/-1)", "series": ["Capture at the levels of Ga_As–S_As in zinc-blende GaAs", "Capture at the (0/-1) level of Ga_As in zinc-blende GaAs, alone and with a neighbouring defect", "Capture at the (0/-1) level of S_As in zinc-blende GaAs, alone and with a neighbouring defect"], "method": "Every value is calculated by DFT, and not measured, in our plane-wave PAW DFT code. Each is under its method's name: the screened hybrid HSE06; DD-r²SCAN, which is r²SCAN with a share of 1/ε∞ = 0.086 of unscreened exact exchange; the middle-range hybrid HISS; or plain r²SCAN, whose gap is too narrow. The cell has 216 sites, on r²SCAN's lattice, with one mean-value k-point and smooth cutoffs centred on 300 eV (HSE06 and HISS) and 360 eV (DD-r²SCAN and r²SCAN). The defect's runs and the band edges take large frozen cores for As. Each charge's start came from a search of many sites, shapes and spins in r²SCAN and HSE06, on an earlier build. HSE06 relaxed those starts. To find two states that a downhill path joins, one charge's structure is then given the other charge and relaxed. Each method relaxed both states at those spins, and followed each along the line through the minima, with closed shells kept unpolarised. Lower electronic states were searched for at both minima's structures, and not at the other points. The points take a looser SCF tolerance than the default, which moved a test's energy by under 0.2 meV. Where the carrier leaves its orbital on the defect, the difference of the two curves is extended as a straight line. Levels have Kumagai and Oba's correction (Phys. Rev. B 89, 195205), and count from that method's own band edges. The ions beyond the cell are added, as a second vibration that a point charge displaces, to the relaxation energies, Huang–Rhys factors, light, barriers and cross-sections. Cross-sections follow Alkauskas, Yan and Van de Walle (Phys. Rev. B 90, 075202), on each method's anharmonic curves. All take HSE06's electron–phonon coupling with the bands within 26 meV of the edge, uncorrected for the cell's charge, and a point charge's Sommerfeld factor at HSE06's harmonic mean mass. That analysis is by our own code. There is no spin–orbit coupling, dispersion term, vibrational entropy or narrowing of the gap by vibrations.", "lab_check": {"result": "This kind missed most of the marks that were set before it was compared with measurements. Only its levels passed. The figures are HSE06's, mostly for Si, Ge and GaN, and no gate oxide or silicon nitride was checked.", "levels": "Passed in HSE06 and DD-r²SCAN, and missed in the other two. 55 of 57 were found, and missed by 0.13 eV on average (10% of the gap), and by up to 0.67. DD-r²SCAN's missed by 0.13, HISS's by 0.18 and r²SCAN's by 0.28. Differences within a host missed by 0.14 eV, which is 90% of their mean size, though those over 0.2 eV had the right sign in 93% of pairs. The only three in oxides (Ga₂O₃ and ZnO) were all about 0.4 eV too shallow (34 to 71% of their depth). HSE06's gaps of GaN and AlN are 8% too narrow, and the other hybrids' 5 to 16% too wide. Oxides' gaps may be further off.", "relaxation_energies": "Missed. 20 were too large by 0.17 eV on average (53% of the measured mean), as an offset and not a factor, and the other hybrids' were larger still. In GaN about 0.07 eV of that comes from how the measured ones are defined. Changes within a host were good to 28%, and those over 0.1 eV had the right sign in 96% of pairs. Ten phonon energies were 37% too low, largely as they leave out the ions beyond the cell.", "light": "Missed. All 16 energies were too low, by 0.45 eV on average (17%; DD-r²SCAN's missed by 12% and HISS's by 11%) and by up to 1.3 in ZnO, though changes over 0.2 eV within a host all had the right sign. Ten widths in GaN were within 11% on average, but their order was unreliable.", "cross_sections": "Missed badly. 30 of 44 got a value. The 16 that release under three times their relaxation energy were off by a median factor of 10, and by up to 10⁵. The other 14 were off by a median factor of about 6,000, and by up to 10¹⁰ or more, nearly all too low, as were all 7 at attractive centres.", "barriers": "Missed. The cross-sections' own had a value for only 11, which missed by 0.02 eV on average, or as much as their size. Of the 16 classical barriers on the curves, 8 were under 0.1 eV, and the rest were 0.12 to 2.3 eV. So a high barrier or a small cross-section here doesn't show that the real capture is slow."}, "known_error": "A random sample, of 69 levels of 25 defects, was repeated in HSE06 in a cell about twice as large, at one k-point. In gaps over 2 eV the levels moved by 0.3% of the gap on average, the relaxation energies by 1.5% of their mean and the barriers by 5% of theirs. In narrower gaps those were 1.3%, 7% and 27%, the last mostly in a few cases. Cross-sections typically moved under twofold, but at worst by over 10⁵ (in Ge). By the later, fuller set of those repeats, about one in nine distances between the minima, and one in seven Huang–Rhys factors, moved by 10% or more. Searching 26 crossings in all coordinates changed their barriers by about 20% of their mean, and lowered 5 by over 0.1 eV. In a small cell, VASP's HSE06 repeated 172 sums of the two relaxation energies to 0.3% of their mean in the wider gaps, and to 0.5% in the narrower. In one more it ended in another electronic state, and was 55% higher. A barrier that rests on an extended curve is rough. Searching 61 defects again, with three times the random moves, found a lower state at 7 of their 183 stable charges (4%).", "definitions": "Q is the mass-weighted distance along the straight line from the higher charge's minimum (x = 0) to the lower's (x = 1). A charge's relaxation energy is its energy at the other's structure above its own minimum. Its phonon energy is from the cell's curvature along Q about that minimum, and its Huang–Rhys factor counts the phonons in its relaxation. A barrier on the curves is the least classical energy at which the two states meet, with the carrier at its band's edge. Tunnelling or a crossing off the line can make a real activation energy far lower, and a repulsive centre's field adds to it. Marcus's is (released − λ)²/4λ, for the mean relaxation energy λ, where the two are within twofold. A capture is inverted if it releases more than the final charge's relaxation energy. Light's energies are vertical ones, between the level and that band's edge. They're given where they lie in the gap and both charges keep the carrier on the defect, and don't show that it glows. A width is at half height, for a Gaussian. It takes one vibration along the line for all those in the cell, and so is narrower than they would give wherever soft and stiff ones both take part. A cross-section is for direct capture by many phonons alone, into one final structure, and is the coefficient over √(3kT/m), with the density-of-states mass. It leaves out capture through excited or hydrogen-like states, other vibrations, Auger capture and light, so a real one can be far larger. The carrier is taken to be in its band, though many oxides trap holes by themselves. A host's atom between the sites, with an empty site beside it, has sometimes just swung aside by about 1 Å, with its bonds whole. A small v is a vacancy.", "notes_with_values_in_HSE06_unless_they_name_another_method": ["Some of these results are doubtful; see the notes after them."], "band_gap_eV": {"HSE06": 1.35, "DD-r²SCAN": 1.35, "HISS": 1.72, "r²SCAN": 0.96}, "level_above_valence_band_eV": {"HSE06": 0.52, "DD-r²SCAN": 0.52, "HISS": 0.65, "r²SCAN": 0.35}, "distance_between_the_minima_u½Å": {"HSE06": 2.62, "DD-r²SCAN": 2.45, "HISS": 2.5, "r²SCAN": 2.32}, "longest_move_of_an_atom_Å": {"HSE06": 0.12, "DD-r²SCAN": 0.11, "HISS": 0.12, "r²SCAN": 0.11}, "part_of_each_relaxation_energy_from_ions_beyond_the_cell_eV": 0.01, "states": [{"charge": 0, "net_spin_μB": 1, "structure_in_HSE06": "One Ga lies on a 4-fold site of As, with 4 Ga at 2.38 to 2.52 Å. One S lies on a 4-fold site of As, with 4 Ga at 2.43 to 2.52 Å. Those two atoms are 4.07 Å apart.", "relaxation_energy_eV": {"HSE06": 0.2, "DD-r²SCAN": 0.19, "HISS": 0.25, "r²SCAN": 0.15}, "phonon_energy_meV": {"HSE06": 15, "DD-r²SCAN": 16, "HISS": 18, "r²SCAN": 15}, "Huang_Rhys_factor": {"HSE06": 13.0, "DD-r²SCAN": 11.0, "HISS": 14.0, "r²SCAN": 9.4}}, {"charge": -1, "net_spin_μB": 0, "structure_in_HSE06": "One Ga lies on a 4-fold site of As, with 4 Ga at 2.36 to 2.39 Å. One S lies on a 4-fold site of As, with 4 Ga at 2.42 to 2.59 Å. Those two atoms are 4.08 Å apart.", "relaxation_energy_eV": {"HSE06": 0.25, "DD-r²SCAN": 0.23, "HISS": 0.31, "r²SCAN": 0.19}, "phonon_energy_meV": {"HSE06": 17, "DD-r²SCAN": 18, "HISS": 21, "r²SCAN": 17}, "Huang_Rhys_factor": {"HSE06": 14.0, "DD-r²SCAN": 12.0, "HISS": 14.0, "r²SCAN": 11.0}}], "electron_capture": {"reaction": "Ga_As–S_As(0) + e⁻ → Ga_As–S_As(-1)", "centre": "neutral", "energy_released_eV": {"HSE06": 0.83, "DD-r²SCAN": 0.83, "HISS": 1.07, "r²SCAN": 0.61}, "barrier_on_the_curves_eV": {"HSE06": 0.3, "DD-r²SCAN": 0.32, "HISS": 0.4, "r²SCAN": 0.19}, "Marcus's_barrier_eV": {"HSE06": 0.4, "DD-r²SCAN": 0.46, "HISS": 0.55, "r²SCAN": 0.3}, "emitted_light_eV": {"HSE06": 0.58, "DD-r²SCAN": 0.6, "HISS": 0.76, "r²SCAN": 0.42}, "its_width_at_0_K_eV": {"HSE06": 0.16, "DD-r²SCAN": 0.16, "HISS": 0.19, "r²SCAN": 0.14}, "absorbed_light_that_frees_the_carrier_eV": {"HSE06": 1.03, "DD-r²SCAN": 1.01, "HISS": 1.32, "r²SCAN": 0.76}, "doubts_on_the_cross_section": "In HSE06 the capture releases over three times its relaxation energy, where one vibration gives far too little, and other routes usually take over. With the coupling at Ga_As–S_As(0) instead, HSE06 gives 4.7e-21 cm².", "direct_multiphonon_cross_section_at_300_K_cm²": {"HSE06": 1.9e-22, "DD-r²SCAN": 9.1e-23, "HISS": 7.8e-24, "r²SCAN": 6.1e-21}, "its_range_among_the_hybrids_in_decades": 1.4, "in_HSE06": {"coupling_eV_per_u½Å": 0.0002, "coupling_taken_at": "Ga_As–S_As(-1)", "Sommerfeld_factor_at_300_K": 1.0, "coefficient_at_300_K_cm³_per_s": 9.1e-15, "cross_section_cm²": {"150 K": "under 1e-24", "450 K": 2.7e-21}, "its_activation_energy_near_300_K_eV": 0.19}}, "hole_capture": {"reaction": "Ga_As–S_As(-1) + h⁺ → Ga_As–S_As(0)", "centre": "attractive", "energy_released_eV": {"HSE06": 0.52, "DD-r²SCAN": 0.52, "HISS": 0.65, "r²SCAN": 0.35}, "barrier_rests_on_an_extended_curve_in": "HSE06, DD-r²SCAN, HISS and r²SCAN", "barrier_on_the_curves_eV": {"HSE06": 0.17, "DD-r²SCAN": 0.22, "HISS": 0.24, "r²SCAN": 0.1}, "Marcus's_barrier_eV": {"HSE06": 0.1, "DD-r²SCAN": 0.12, "HISS": 0.12, "r²SCAN": 0.05}, "emitted_light_eV": {"HSE06": 0.32, "DD-r²SCAN": 0.33, "HISS": 0.39, "r²SCAN": 0.2}, "its_width_at_0_K_eV": {"HSE06": 0.13, "DD-r²SCAN": 0.12, "HISS": 0.15, "r²SCAN": 0.11}, "absorbed_light_that_frees_the_carrier_eV": {"HSE06": 0.77, "DD-r²SCAN": 0.75, "HISS": 0.96, "r²SCAN": 0.54}, "doubts_on_the_cross_section": "An attractive centre often captures much faster through its hydrogen-like states.", "direct_multiphonon_cross_section_at_300_K_cm²": {"HSE06": 2.3e-15, "DD-r²SCAN": 6.7e-16, "HISS": 3.5e-16, "r²SCAN": 1.9e-14}, "its_range_among_the_hybrids_in_decades": 0.8, "in_HSE06": {"coupling_eV_per_u½Å": 0.023, "coupling_taken_at": "Ga_As–S_As(0)", "Sommerfeld_factor_at_300_K": 4.5, "coefficient_at_300_K_cm³_per_s": 3.5e-08, "cross_section_cm²": {"150 K": 3.2e-16, "450 K": 6.4e-15}, "its_activation_energy_near_300_K_eV": 0.07}}, "agreement_between_methods": {"the_level_lies": {"in the gap's lower half": "HSE06, DD-r²SCAN, HISS and r²SCAN"}, "the_lower_barrier_on_the_curves_is": {"the hole's": "HSE06, DD-r²SCAN, HISS and r²SCAN"}, "the_electron's_capture_is": {"inverted": "HSE06, DD-r²SCAN, HISS and r²SCAN"}, "the_hole's_capture_is": {"inverted": "HSE06, DD-r²SCAN, HISS and r²SCAN"}, "range_of_λ_among_the_hybrids_as_percent_of_its_mean": 31}, "atoms_in_HSE06": {"orbital_that_takes_the_carrier": "By Löwdin's projections at x = 0.5 and one k-point, which can make like atoms differ, it has 22% on Ga1 (mostly p), 17% on Ga8 (mostly p), 6% on Ga5 (mostly p), 6% on As1 (mostly p) and 6% on As2 (mostly p), and 13% on the half of the atoms that is furthest from the defect.", "bonds_and_near_distances_that_change_most_Å_from_0_to_-1": ["Ga8–Ga1 2.518 → 2.363", "Ga3–S1 2.518 → 2.592", "Ga5–Ga1 2.436 → 2.386", "Ga9–As1 2.486 → 2.444", "Ga8–As4 2.438 → 2.474", "Ga5–As3 2.458 → 2.491"], "columns": "atom | place at x = 0, in Å from the defect's middle | move to x = 1, in Å | moments at x = 0 and 1, in μB | Bader charges likewise", "nearest_atoms": ["Ga1 | 1.46 1.42 0.01 | -0.03 0.07 0.02 | 0.22 0.00 | -0.03 -0.03", "S1 | -1.46 -1.42 -0.01 | 0.01 0.01 0.01 | 0.00 0.00 | -0.99 -0.99", "Ga2 | 2.85 0.09 1.40 | -0.02 0.02 -0.05 | 0.01 0.00 | 0.54 0.54", "Ga3 | 0.01 0.11 -1.37 | 0.09 0.03 -0.02 | 0.02 0.00 | 0.59 0.57", "Ga4 | -2.85 -2.80 -1.44 | 0.02 0.02 0.02 | 0.00 0.00 | 0.91 0.91", "Ga5 | 2.77 2.94 -1.36 | 0.02 -0.12 -0.04 | 0.07 0.00 | 0.56 0.53", "Ga6 | -2.82 0.06 1.40 | 0.01 0.01 0.02 | 0.00 0.00 | 0.90 0.90", "Ga7 | 0.03 -2.78 1.43 | -0.01 0.02 0.00 | 0.00 0.00 | 0.90 0.90", "Ga8 | 0.03 2.98 1.37 | 0.04 -0.10 -0.01 | 0.19 0.00 | 0.60 0.54", "As1 | -1.35 1.47 2.77 | -0.05 0.03 0.05 | 0.07 0.00 | -0.79 -0.81", "As2 | 4.23 1.51 -2.81 | 0.05 -0.01 -0.06 | 0.06 0.00 | -0.79 -0.82", "As3 | 4.29 4.34 -0.02 | -0.03 -0.03 -0.02 | 0.00 0.00 | -0.81 -0.81", "As4 | -1.42 4.34 -0.05 | 0.01 -0.01 0.05 | 0.03 0.00 | -0.81 -0.81", "Ga9 | -2.80 2.88 4.21 | -0.03 0.00 0.03 | 0.02 0.00 | 0.80 0.81"]}, "curves_in_HSE06": {"columns": "x | Q in u½Å | the cell's energy in eV above its own minimum, of Ga_As–S_As(0) | of Ga_As–S_As(-1). Brackets mark a point that the curve leaves out, as one charge's electrons are changing their state there or before it, and a dash one that wasn't obtained.", "points": ["-3.83 | -10.02 | 2.576 | (4.038)", "-2.76 | -7.23 | 1.387 | 2.767", "-1.79 | -4.67 | 0.593 | 1.611", "-0.86 | -2.24 | 0.139 | 0.757", "0.00 | 0.00 | 0.000 | 0.231", "0.25 | 0.65 | 0.012 | 0.132", "0.50 | 1.31 | 0.048 | 0.059", "0.75 | 1.96 | 0.107 | 0.015", "1.00 | 2.62 | 0.189 | 0.000", "1.76 | 4.61 | (0.510) | 0.150", "2.51 | 6.56 | – | 0.620", "3.22 | 8.44 | – | 1.421", "3.94 | 10.32 | – | 2.625"]}, "host_crystal": {"primitive_cell_Å": ["2.8340 -2.8341 0.0000", "-2.8340 0.0000 -2.8340", "2.8340 2.8341 0.0000"], "supercell_matrix": [[3, 6, 3], [3, 0, 3], [3, 0, -3]], "nearest_image_Å": 17, "means_over_directions_in_r²SCAN": {"optical_permittivity": 11.67, "static_permittivity": 13.6, "mean_longitudinal_optical_phonon_meV": 36}, "masses_of_one_band_and_valley_in_HSE06": {"electron": {"density_of_states": 0.061, "harmonic_mean": 0.061}, "hole": {"density_of_states": 0.58, "harmonic_mean": 0.13}}}, "notes_on_the_results": {"notes_with_values_in_HSE06_unless_they_name_another_method": ["In this host bonds that should be equal can come out slightly unequal. "]}, "run_times": ["HSE06 relaxation and search for lower electronic states in our DFT code, 3 runs (216 atoms): 23 to 38 s each on one H100.", "HSE06 in our DFT code: both charges' relaxations, the points of both curves, and the searches for lower electronic states (216 atoms): 233 s on one H100.", "HSE06 relaxation of the perfect supercell, and band edges in the primitive cell, in our DFT code (216 atoms): 13 s on one H200.", "HSE06 electron–phonon couplings with the band edges in our DFT code (216 atoms): 179 s on one H100.", "DD-r²SCAN in our DFT code: both charges' relaxations, the points of both curves, and the searches for lower electronic states (216 atoms): 345 s on one H100.", "DD-r²SCAN relaxation of the perfect supercell, and band edges in the primitive cell, in our DFT code (216 atoms): 17 s on one H100.", "HISS in our DFT code: both charges' relaxations, the points of both curves, and the searches for lower electronic states (216 atoms): 336 s on one H100.", "HISS relaxation of the perfect supercell, and band edges in the primitive cell, in our DFT code (216 atoms): 24 s on one H100.", "r²SCAN in our DFT code: both charges' relaxations, the points of both curves, and the searches for lower electronic states (216 atoms): 1,719 s on 32 vCPUs (Intel Xeon 6975P-C).", "r²SCAN relaxation of the perfect supercell, and band edges in the primitive cell, in our DFT code (216 atoms): 34 s on 32 vCPUs (AMD EPYC)."]}